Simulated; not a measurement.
{"formula": "Mg2TaN3", "space_group": "C2/c", "property": "Seebeck coefficient against doping and temperature", "of": {"carriers": "electrons"}, "method": {"name": "Boltzmann equation at a constant relaxation time, on r²SCAN's bands with spin–orbit coupling", "program": "The DFT code and BoltzTraP2 26.3.1", "known_error": "In our only tests with gaps over 1 eV in r²SCAN, on three oxides and TiCoSb, whose gaps reach 2.2 eV, it fell short of all 14 measured coefficients, typically by a third."}, "notes": ["BoltzTraP2 interpolated the bands from 385 k-points that symmetry leaves distinct, and misses further points near the edges by about 1 meV.", "Each mass is that of one parabolic band with as many electrons and the same conductivity or Seebeck coefficient.", "The values without an axis are for grains of all orientations side by side. In so low a symmetry the axes are the conductivity's principal ones, which are found anew at each doping and temperature.", "While one sign of carrier conducts, the coefficient depends on how the relaxation time changes with energy, and not on its length. The second set of values has scattering in proportion to the density of states, which in doped crystals missed measurements by more, nearly always falling short, and sometimes had the wrong sign.", "The highest power factor is sought among the dopings of 10¹⁷ to 10²¹ per cm³ that give the coefficient the carriers' own sign, and leave the Fermi level within 0.5 eV of the gap.", "Doping only moves the Fermi level in the static crystal's bands, which is crude at 10²¹ per cm³. Phonon drag and polarons are left out, and whether the crystal can be so doped or so heated isn't calculated.", "The remaining notes are on the crystal's structure and ground state.", "The gap in r²SCAN is typically 20 to 30% too narrow, by our tests."], "structure": {"cell": {"a": 9.463, "b": 6.16, "c": 5.681, "beta": 117.45}, "sites": [["Mg", "8f", 0.1642, 0.08, 0.0759], ["Ta", "4e", 0, 0.4109, 0.25], ["N", "4e", 0, 0.0994, 0.25], ["N", "8f", 0.156, 0.431, 0.0748]], "relaxed_in": "r²SCAN", "starting_structure": "a guess, made by putting other elements into another crystal's structure, and relaxing or resizing it with learned potentials"}, "values": {"net_doping_per_cm3": [1e+18, 1e+19, 1e+20, 1e+21], "seebeck_coefficient_microvolt_per_K": {"300 K": [-510, -314, -136, -37], "600 K": [-603, -405, -215, -72], "900 K": [-658, -460, -266, -101]}, "seebeck_coefficient_with_scattering_by_density_of_states_microvolt_per_K": {"300 K": [-458, -264, -97, -16], "600 K": [-548, -351, -165, -33], "900 K": [-600, -402, -210, -51]}, "seebeck_coefficient_by_axis_microvolt_per_K": {"best conducting": {"300 K": [-510, -314, -136, -38], "600 K": [-602, -405, -215, -72], "900 K": [-657, -459, -266, -101]}, "second": {"300 K": [-512, -316, -138, -38], "600 K": [-606, -408, -218, -75], "900 K": [-662, -464, -270, -106]}, "third": {"300 K": [-509, -313, -135, -35], "600 K": [-600, -402, -212, -69], "900 K": [-654, -456, -262, -97]}}, "conductivity_over_relaxation_time_1e18_per_ohm_m_s": {"300 K": [0.044, 0.43, 4.2, 35], "600 K": [0.041, 0.41, 4.0, 34], "900 K": [0.038, 0.38, 3.8, 32]}, "conductivity_over_relaxation_time_by_axis_1e18_per_ohm_m_s": {"best conducting": {"300 K": [0.077, 0.77, 7.5, 62], "600 K": [0.073, 0.72, 7.1, 61], "900 K": [0.068, 0.68, 6.6, 57]}, "second": {"300 K": [0.028, 0.28, 2.8, 24], "600 K": [0.027, 0.27, 2.7, 24], "900 K": [0.026, 0.26, 2.5, 23]}, "third": {"300 K": [0.025, 0.25, 2.4, 19], "600 K": [0.023, 0.23, 2.3, 18], "900 K": [0.021, 0.21, 2.1, 17]}}, "fermi_level_above_the_conduction_band_bottom_eV": {"300 K": [-0.09, -0.03, 0.06, 0.28], "600 K": [-0.23, -0.11, 0.02, 0.27], "900 K": [-0.4, -0.22, -0.03, 0.25]}, "conductivity_mass_in_electron_masses": {"300 K": [0.65, 0.65, 0.67, 0.8], "600 K": [0.69, 0.69, 0.7, 0.82], "900 K": [0.74, 0.74, 0.75, 0.87]}, "seebeck_mass_in_electron_masses": {"300 K": [1.1, 1.1, 1.2, 1.2], "600 K": [1.2, 1.2, 1.2, 1.2], "900 K": [1.2, 1.2, 1.2, 1.2]}, "highest_power_factor_over_relaxation_time_1e10_W_per_m_K2_s": {"300 K": 7.9, "600 K": 22, "900 K": 37}, "doping_at_that_power_factor_per_cm3": {"300 K": 1e+20, "600 K": 3e+20, "900 K": 5e+20}, "seebeck_coefficient_at_that_power_factor_microvolt_per_K": {"300 K": -132, "600 K": -136, "900 K": -147}, "gap_of_these_bands_eV": 2.0}, "ground_state": {"method": "r²SCAN", "program": "dft", "energy_above_hull_meV_per_atom": 0, "magnetic_order": "none"}, "notes_on_the_results": {"notes": ["The bands have a gap of 2.00 eV, against a gap of 2.00 eV without spin–orbit coupling.", "Within 0.3 eV of their bottom, the conduction bands have minima at a point near k = (0.58, 0, −0.29) (2 valleys). Here k is in the reciprocal axes of the conventional cell. Valleys with a barrier of under 15 meV between them count as one."]}, "run_times": {"this_property": ["r²SCAN+SOC single point with band energies, 3 runs (12 atoms, 60 k-points): from 12 s (bands at 76 k-points) to 27 s (bands at 179 k-points) on 16 vCPUs (AMD EPYC), summing to 63 s.", "BoltzTraP2, band interpolation and Boltzmann transport (12 atoms, 6 bands, 385 irreducible k-points): 7 s on 4 vCPUs (AMD EPYC).", "BoltzTraP2, band interpolation and search for valleys (12 atoms, 6 bands, 385 irreducible k-points): 5 s on 4 vCPUs (AMD EPYC).", "Together these used 18 vCPU-minutes."]}}